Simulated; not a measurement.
{"formula": "ZnInGaO4", "space_group": "R3m", "property": "point defect", "of": {"defect": "Er on In's site"}, "method": {"name": "r²SCAN supercell at one k-point, searched from several starting structures in PBEsol, corrected for its size, and set against HSE06's band edges, with the 4f electrons of Er held in the core, as many as Er³⁺ has", "program": "VASP 6.6.1, with our DFT code for the band edges and the permittivity, and pydefect 0.10.1 for the correction", "known_error": "This sort of defect wasn't checked systematically, but donors' levels deeper than 0.1 eV were 0.4 eV from measured ones on average, and anion vacancies' 0.6 eV; any level at which the 4f shell of Er gains or loses an electron is missing, and so is any charge that needs one; formation energies were 0.5 eV off for Schottky and Frenkel pairs, nearly all in halides, and a like calculation of neutral oxygen vacancies was 0.8 eV off."}, "notes": ["Charges from +2 to −2 were calculated, in a supercell of 63 atoms whose images lie 9.9 Å apart. There, at one mean-value k-point, away from Γ, VASP relaxed 25 defect structures with PBEsol, and then, with r²SCAN, the best at each charge that the defect held. A relaxation stops, often at its first step in the second functional, once it is predicted to gain under 4 meV more in the first or 8 meV in the second, and that gain is counted. One that runs out of steps may have up to 50 meV left. The size correction (after Kumagai and Oba) uses a static permittivity of 9.4 to 13.0 by axis.", "The 4f electrons of Er are held in the core, so any band edge, level or trapping that they would bring is left out.", "O₂ is taken as no richer than at 1000 K and 1 bar, and all else is at 0 K.", "An electron that might trap itself beside it wasn't sought. Only the nearest neighbours are listed, so longer bonds may be left out. HSE06 often makes so wide a gap too narrow, by a few tenths of an eV or, in the widest, by over 2 eV, so levels may lie further from one edge or both than is given, and one just inside the true gap may be missed. The edges' error also passes into the formation energies of charged states, and of those with a shallow or localised carrier.", "The remaining notes are on the crystal's structure and ground state.", "The gap of an oxide of Zn, Cd, In or tetravalent Sn in r²SCAN is often half the real one."], "caution": "Some of these results are doubtful; see the notes after them.", "structure": {"cell": {"a": 3.311, "c": 25.764}, "sites": [["Zn", "3a", 0, 0, 0], ["In", "3a", 0, 0, 0.2157], ["Ga", "3a", 0, 0, 0.4316], ["O", "3a", 0, 0, 0.0977], ["O", "3a", 0, 0, 0.3553], ["O", "3a", 0, 0, 0.5074], ["O", "3a", 0, 0, 0.9235]], "relaxed_in": "r²SCAN", "starting_structure": "a calculated one from the Materials Project"}, "values": {"host_band_gap_eV": 3.01, "stable_charges": [0], "further_charges_may_be_stable": true, "transition_levels": [], "formation_energy_with_fermi_level_at_valence_band_top_eV": {"0": 0.4}, "formation_energy_with_fermi_level_in_mid_gap_eV": 0.4, "growth_for_these_energies": {"favours_the_defect": "most", "chemical_potentials_from_elements_at_0_K_eV": {"Er": -5.37, "In": 0.0}, "in_equilibrium_with": ["the phases into which the crystal would decompose, in its place", "solid In₂O₃ from the Materials Project", "solid ZnO from the Materials Project", "solid ZnGa₂O₄ from the Materials Project", "solid Er₃Ga₅O₁₂ from the Materials Project"]}}, "ground_state": {"method": "r²SCAN", "program": "our DFT code", "energy_above_hull_meV_per_atom": 22, "magnetic_order": "none"}, "notes_on_the_results": {"notes": ["Aligned by the mean electrostatic potential, HSE06's valence-band top lies 0.96 eV below r²SCAN's, and its conduction-band bottom 0.29 eV above r²SCAN's, whose gap is 1.76 eV with the supercell's settings. Unless it is said below, a deep level stays put while those edges move, so its depth changes by that edge's shift.", "With r²SCAN, VASP also ran the states that are stable or nearly so in a larger supercell, of 175 atoms whose images lie 12.8 Å apart, but at a charge of +1, a carrier that was held in the first cell didn't stay localised there. So they all keep the first cell's energies, of which that state's is less sure than usual. In the larger cell the trapped hole spread out. So it isn't settled that the hole traps itself, and its trapped structure may come from the first cell's small size.", "At a charge of 0, it has 7 O at 2.23 to 2.67 Å, where In had 6 O at 2.19 Å. At a charge of +1 the defect has the localised hole. 28% of its orbital is on one Zn, with 50% in all on four O nearby. The Zn's 4 bonds to O, of 1.97 to 2.01 Å, shorten by between 0.00 and 0.03 Å.", "These energies put the crystal 22 meV per atom above its competing phases of other formulas, which is within the functional's error, so it is taken as level with them, which narrows the chemical potentials' range or fixes them.", "The following capture's numbers are only for information, and aren't settled, since the energy of one of its two charges isn't. At a charge of +1 the defect can capture an electron from the conduction-band bottom, which frees 2.68 eV. The atoms then move, by 2.0 amu^½ Å in mass-weighted distance, and give 0.67 eV to phonons, so the emission peaks at 2.01 eV. Of that relaxation, 0.28 eV is the correction for the cell's size, mostly for the ions' polarisation beyond it. The motion and its forces are only those within the cell. By the forces that set off that motion, the phonons' mean energy is 57 meV, and so the Huang–Rhys factor is 12. That makes the band 0.46 eV wide at half its height in the cold, and 0.51 eV at 300 K. The two states' parabolas cross 1.5 eV up, which is the classical barrier to capture without light. Any error in HSE06's gap passes into these energies.", "At a charge of +1 the hole was trapped only in the first supercell, so it may be shallow, and that charge's energy and levels aren't settled. Whether a charge more positive than 0 is stable isn't known, since that turns on an energy that this method can't give.", "These numbers aren't settled, and are only for information. With the Fermi level at the valence-band top, the formation energy came out at 0.97 eV at a charge of +2 and 0.07 eV at +1. A localised carrier's energy is from an orbital of the distorted cell without it, and moves with its band edge from r²SCAN to HSE06. Counted from the valence-band top, the runs put the level (+1/0) at 0.33 eV.", "The functionals r²SCAN and DD-RSH-CAM disagree on whether this defect can turn positive (a donor level): in r²SCAN it is stable at a charge of 0; in DD-RSH-CAM at +2, +1 and 0. A level counts here however deep it is, and needn't dope the crystal. In r²SCAN a state at a disputed charge isn't counted, so that difference may not be real. Further charges may be stable in r²SCAN. The defect has no settled list of charges in HSE06. No level has a value in two of them. These results aren't independent: each hybrid starts from r²SCAN's structures and spins and tries no other charge, and r²SCAN takes HSE06's band edges.", "Across a series of dopants on In's site in this crystal, r²SCAN, HSE06 and DD-RSH-CAM only partly agree on the trend of the levels that all three give as values. Among 10 dopants, 23 pairs of those levels have the same charges and lie at least 5% of the gap apart in some functional, and all three put 18 of these pairs in the same order. That leaves out any level that one of them doesn't settle, on which they may agree less. On whether a dopant can turn positive, negative, both or neither anywhere in the gap, they agree for 10 of the 11 whose stable charges all three give."]}, "run_times": {"this_property": ["Our DFT code, r²SCAN single point (7 atoms, 121 k-points): 4 s on 4 vCPUs (AMD EPYC).", "Our DFT code, HSE06 single point with band energies (7 atoms, 121 k-points, bands at 3 k-points): 31 s on 16 vCPUs (AMD EPYC).", "Our DFT code, r²SCAN single point with band energies (7 atoms, 432 k-points, bands at 4 k-points): 5 s on 4 vCPUs (AMD EPYC).", "Our DFT code, r²SCAN DFPT Γ-point phonons, permittivity and Born charges with their ground state (7 atoms, 256 k-points, further k-points of its own for the field's response): 15 s on 16 vCPUs (AMD EPYC).", "pydefect, finite-size charge corrections, 26 runs: 2 s each on 4 vCPUs, summing to 52 s.", "Its runs, timed or not, include those on the perfect crystal, and any on an element, but not those behind its hull of competing phases."]}}